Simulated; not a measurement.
{"material": "amorphous SiO₂/largely crystalline HfO₂ with an oxide layer of 50% Ge and 50% Pm", "family": "dipole layers between amorphous silica and largely crystalline hafnia", "design": {"dopant": "Pm", "codopant": "Ge", "share": 50}, "added_cations_1e14_per_cm2": {"Ge": 3.63, "Pm": 3.63}, "method": "Learned potentials made this structure. NEP89 quenched the two films, and PET-MAD relaxed them, and then, with every mass set to 25 u, melted the middle of the stack at 5000 K, held it at 3200 K for 4.5 ps, cooled it to 1400 K in 9 ps and then to 100 K, and relaxed it. r²SCAN in our DFT code at 500 eV (PAW, Γ point, dipole correction) then relaxed it for up to 12 steps, towards 0.12 eV/Å. Atoms tagged 0 stayed where the potentials put them, and those tagged 2 moved as one body. The undoped stacks' and crystalline oxides' values were calculated beforehand in our DFT code, with the same PAW files. A threshold shift is the vacuum step of a blank, which is the same stack with a layer of HfO₂, less this stack's. The learned potential is poor for open 4f shells, so it melted La in place of Pm, and only the DFT relaxation tells the two apart. There Pm is trivalent, with its 4f electrons held in the core, so their levels are left out of the gap.", "check_against_measurements": "This method missed its check: for six elements, differences between mean shifts were 0.32 V off, where 0.25 was allowed and predicting no change gives 0.44. That supports a large change's direction, and not its size. The other quantities are unchecked. No measured shift was compared for Ge. No measured shift was compared for Pm.", "limits": "There is no silicon channel, gate metal or fixed charge, and the layer was put at the interface by hand. The potentials have no explicit long-range electrostatics. PET-MAD's energies favour large dipoles more than r²SCAN's do, so it probably exaggerates differences between layers. The slab's free faces can set its gap. The melt's height is fixed by an assumed volume for each oxide, which the added thickness mostly repeats.", "note": "This is one small glass. Its step scatters from glass to glass by 0.6 to 1.2 V, depending on the layer, so only the mean of many is a prediction. A state's shares are as our DFT code divides it among the atoms, and another division would give other shares.", "caution": "Some of these results are doubtful; see the notes after them.", "zero_of_the_shifts": "The blank only adds HfO₂ to HfO₂, which should shift nothing, yet its vacuum step lies 0.26 ± 0.05 V from that of the stack with no layer, for an unknown cause. So the zero of these shifts is unsure by about that much, and those from the blank were mostly more negative than the measured ones. This layer's mean shift is negative from the blank and positive from the stack with no layer, so the calculation doesn't show which way it moves a threshold.", "threshold_shift_of_all_cells_V": {"mean": -0.233, "standard_error": 0.072, "cells": 126, "mean_from_the_stack_with_no_layer": 0.036}, "r2SCAN": {"vacuum_step_hafnia_less_silica_eV": -0.856, "slab_gap_eV": 3.647, "highest_filled_state_shares": {"O": 0.95, "Si": 0.02, "Hf": 0.02, "Ge": 0.01, "Pm": 0.01}, "lowest_empty_state_shares": {"O": 0.61, "Si": 0.14, "Hf": 0.03, "Ge": 0.18, "Pm": 0.05}, "threshold_shift_V": -0.846, "largest_force_left_eV_per_angstrom": 0.085, "dopants": {"Ge": {"effective_coordination_number": 3.91, "oxygen_bond_angstrom": 1.759, "share_of_its_oxygens_on_Si": 0.43, "share_of_its_oxygens_on_Hf": 0.36}, "Pm": {"effective_coordination_number": 4.96, "oxygen_bond_angstrom": 2.343, "share_of_its_oxygens_on_Si": 0.35, "share_of_its_oxygens_on_Hf": 0.47}}, "Si_O_Si_bridges": 43, "oxygens_on_one_Si": 10, "O_O_bonds": 0}, "structure_from_the_learned_potentials": {"cell_angstrom": [10.5, 10.5, 29.0], "elements": "O O O O O Si Si Si Si O Si Si O O O O O O O O Si Si O O Si Si O O O O Si O O Si Si O O Si O O Si Si Si Si O Si O O O O O O Si Si O O O Si O O O O O Si O O O O O Si O O Hf O Hf Hf Hf Hf O O O O O O O O O O O Hf O O O O O O O O O O O O O O Hf Hf Hf O O O O O Hf Hf Hf O O O O O Hf Hf Hf Hf Hf Hf O Hf O Hf Hf O O O O O Hf Hf O O Hf O O O O O Ge O O O O Pm O Pm O O Ge Pm Ge Ge O O O O O Pm", "tags": "0110100111100100111001010110001111000011111110111000011100000000001110012211112111212112212221211212122112122121212112121221222211221111212221121111111111111111111111", "positions_angstrom": [[1.5, 6.109, 8.596], [9.722, 0.763, 9.728], [10.071, 9.459, 12.204], [9.453, 1.032, 5.269], [0.463, 6.923, 12.25], [4.208, 8.184, 6.274], [9.647, 2.476, 6.064], [0.635, 5.895, 13.474], [0.559, 8.339, 11.515], [4.404, 10.046, 11.161], [7.789, 4.885, 9.477], [3.072, 6.487, 8.463], [7.533, 4.379, 7.966], [0.322, 4.462, 12.652], [8.498, 3.562, 5.651], [2.8, 2.696, 7.588], [1.963, 1.302, 9.744], [1.116, 2.081, 11.925], [5.876, 7.541, 11.744], [9.347, 2.106, 7.627], [7.524, 4.675, 6.379], [1.016, 3.746, 11.437], [7.769, 8.031, 7.708], [4.978, 3.102, 10.685], [6.704, 9.218, 7.738], [10.478, 6.71, 8.947], [9.957, 6.082, 14.55], [3.265, 4.152, 5.504], [8.193, 6.123, 5.995], [9.105, 8.671, 5.468], [0.471, 1.657, 10.215], [6.65, 2.486, 12.725], [8.708, 9.446, 14.618], [6.506, 2.559, 11.136], [9.963, 10.041, 5.781], [0.976, 9.902, 5.261], [5.645, 8.907, 6.553], [2.952, 1.328, 8.453], [6.489, 1.071, 10.423], [2.494, 4.217, 10.988], [5.299, 6.448, 10.754], [3.411, 9.402, 12.286], [10.122, 9.721, 13.857], [3.982, 3.94, 11.628], [0.147, 3.256, 10.145], [2.338, 2.895, 6.032], [2.086, 2.221, 14.839], [3.921, 6.664, 9.884], [6.527, 5.836, 9.872], [3.351, 7.867, 7.628], [0.69, 3.065, 5.9], [9.98, 10.101, 7.403], [4.397, 5.188, 6.142], [5.325, 0.039, 9.926], [5.958, 9.24, 9.185], [4.76, 5.327, 11.958], [5.934, 4.643, 5.939], [2.359, 10.478, 5.876], [3.961, 5.355, 7.711], [3.424, 9.337, 5.454], [2.252, 0.192, 7.508], [2.692, 1.472, 5.282], [4.458, 0.77, 8.717], [8.807, 7.499, 6.601], [10.143, 7.243, 7.464], [4.354, 6.725, 5.527], [0.112, 7.961, 9.983], [9.275, 5.674, 9.477], [7.638, 3.555, 10.436], [9.003, 0.622, 8.184], [7.481, 0.161, 7.755], [2.091, 8.893, 11.479], [3.894, 4.995, 23.31], [5.044, 3.244, 23.735], [8.036, 8.444, 19.582], [5.38, 3.227, 18.22], [0.413, 6.662, 18.146], [0.215, 10.307, 18.428], [10.294, 3.254, 23.739], [9.228, 10.129, 19.831], [2.961, 0.198, 13.214], [1.487, 6.665, 19.988], [2.602, 3.251, 23.686], [1.511, 10.252, 20.084], [5.365, 4.995, 21.921], [6.714, 3.276, 20.027], [9.241, 6.792, 19.481], [5.364, 8.497, 21.918], [10.291, 10.252, 23.734], [5.52, 10.262, 18.209], [7.849, 10.251, 23.684], [7.891, 8.501, 21.727], [5.365, 1.498, 21.916], [4.068, 10.175, 19.847], [2.599, 10.248, 23.681], [1.316, 8.546, 18.213], [6.786, 1.665, 17.985], [2.643, 1.503, 21.726], [7.529, 4.683, 14.934], [2.642, 8.502, 21.722], [9.179, 3.482, 19.548], [5.041, 10.247, 23.731], [5.039, 6.745, 23.733], [3.998, 4.884, 17.934], [5.204, 6.742, 17.906], [1.23, 10.253, 22.208], [2.981, 1.438, 19.652], [7.892, 4.999, 21.729], [10.29, 6.75, 23.735], [6.762, 6.751, 20.161], [7.848, 6.754, 23.684], [6.721, 10.315, 19.914], [6.483, 3.247, 22.209], [8.055, 1.539, 19.553], [1.233, 3.254, 22.21], [4.526, 6.663, 15.964], [6.604, 10.052, 16.277], [7.894, 1.503, 21.728], [6.588, 8.291, 18.158], [7.851, 3.251, 23.686], [2.816, 4.939, 19.638], [3.892, 8.496, 23.307], [9.142, 8.5, 23.312], [7.907, 5.129, 19.569], [6.479, 6.747, 22.21], [9.145, 5.0, 23.313], [2.598, 6.752, 23.677], [3.897, 1.497, 23.31], [3.99, 6.79, 19.551], [0.231, 3.079, 18.366], [6.48, 10.248, 22.209], [0.114, 8.502, 21.922], [1.355, 4.799, 18.146], [1.47, 3.257, 20.117], [1.582, 6.654, 16.513], [6.555, 5.095, 18.061], [9.146, 1.502, 23.313], [2.884, 8.538, 19.581], [0.115, 1.506, 21.922], [2.643, 4.997, 21.724], [1.228, 6.751, 22.206], [10.339, 0.872, 14.065], [7.571, 7.269, 15.666], [0.114, 5.001, 21.92], [0.862, 10.492, 16.402], [0.103, 2.984, 16.262], [8.64, 5.779, 15.668], [4.011, 3.223, 19.803], [3.944, 8.434, 13.46], [4.066, 8.733, 17.764], [5.174, 3.264, 16.127], [6.856, 2.486, 15.039], [9.47, 1.424, 18.093], [2.538, 8.51, 15.732], [9.149, 8.847, 17.534], [3.646, 3.066, 12.969], [0.607, 1.476, 15.559], [2.793, 4.671, 15.933], [7.978, 8.962, 16.185], [2.452, 1.807, 13.208], [1.516, 1.522, 18.282], [4.28, 1.398, 18.014], [2.129, 5.771, 14.021], [0.834, 8.799, 14.309], [9.325, 5.522, 17.255], [5.672, 6.893, 13.92]]}, "structure_after_r2SCAN": {"cell_angstrom": [10.5, 10.5, 29.0], "elements": "O O O O O Si Si Si Si O Si Si O O O O O O O O Si Si O O Si Si O O O O Si O O Si Si O O Si O O Si Si Si Si O Si O O O O O O Si Si O O O Si O O O O O Si O O O O O Si O O Hf O Hf Hf Hf Hf O O O O O O O O O O O Hf O O O O O O O O O O O O O O Hf Hf Hf O O O O O Hf Hf Hf O O O O O Hf Hf Hf Hf Hf Hf O Hf O Hf Hf O O O O O Hf Hf O O Hf O O O O O Ge O O O O Pm O Pm O O Ge Pm Ge Ge O O O O O Pm", "tags": "0110100111100100111001010110001111000011111110111000011100000000001110012211112111212112212221211212122112122121212112121221222211221111212221121111111111111111111111", "positions_angstrom": [[1.5, 6.109, 8.596], [9.71, 0.765, 9.705], [9.782, 9.562, 11.902], [9.453, 1.032, 5.269], [0.339, 7.074, 12.038], [4.208, 8.184, 6.274], [9.647, 2.476, 6.064], [0.309, 5.919, 13.133], [0.392, 8.503, 11.347], [4.328, 10.087, 11.142], [7.78, 4.905, 9.477], [3.072, 6.487, 8.463], [7.533, 4.379, 7.966], [-0.017, 4.601, 12.162], [8.498, 3.562, 5.651], [2.8, 2.696, 7.588], [1.972, 1.267, 9.735], [1.007, 2.211, 11.759], [5.767, 7.59, 11.724], [9.347, 2.106, 7.627], [7.524, 4.675, 6.379], [0.916, 3.847, 11.149], [7.769, 8.031, 7.708], [4.91, 3.153, 10.553], [6.704, 9.218, 7.738], [10.473, 6.724, 8.933], [9.53, 6.105, 14.095], [3.265, 4.152, 5.504], [8.193, 6.123, 5.995], [9.105, 8.671, 5.468], [0.469, 1.677, 10.119], [6.455, 2.559, 12.666], [8.367, 9.731, 14.264], [6.415, 2.599, 11.077], [9.963, 10.041, 5.781], [0.976, 9.902, 5.261], [5.645, 8.907, 6.553], [2.952, 1.328, 8.453], [6.446, 1.09, 10.42], [2.436, 4.297, 10.855], [5.282, 6.476, 10.726], [3.224, 9.517, 12.196], [9.81, 9.902, 13.529], [3.904, 3.968, 11.511], [0.2, 3.258, 9.815], [2.338, 2.895, 6.032], [1.708, 2.443, 14.634], [3.905, 6.682, 9.866], [6.527, 5.88, 9.857], [3.351, 7.867, 7.628], [0.69, 3.065, 5.9], [9.98, 10.101, 7.403], [4.397, 5.188, 6.142], [5.301, 0.038, 9.929], [5.951, 9.244, 9.186], [4.707, 5.329, 11.897], [5.934, 4.643, 5.939], [2.359, 10.478, 5.876], [3.961, 5.355, 7.711], [3.424, 9.337, 5.454], [2.252, 0.192, 7.508], [2.692, 1.472, 5.282], [4.458, 0.77, 8.717], [8.807, 7.499, 6.601], [10.143, 7.243, 7.464], [4.354, 6.725, 5.527], [0.058, 8.073, 9.81], [9.271, 5.689, 9.473], [7.591, 3.577, 10.427], [9.003, 0.622, 8.184], [7.481, 0.161, 7.755], [1.897, 9.135, 11.34], [3.29, 5.191, 22.852], [4.44, 3.44, 23.277], [7.509, 8.65, 19.128], [4.83, 3.438, 17.856], [-0.085, 6.855, 17.671], [-0.323, 10.495, 17.97], [9.69, 3.45, 23.281], [8.667, 10.321, 19.387], [2.82, 0.316, 13.163], [0.89, 6.829, 19.526], [1.998, 3.448, 23.228], [0.945, 10.462, 19.627], [4.761, 5.191, 21.463], [6.139, 3.454, 19.59], [8.673, 6.984, 19.021], [4.76, 8.693, 21.461], [9.687, 10.449, 23.276], [4.977, 10.439, 17.743], [7.245, 10.447, 23.227], [7.287, 8.697, 21.269], [4.761, 1.694, 21.458], [3.512, 10.37, 19.414], [1.996, 10.445, 23.224], [0.802, 8.734, 17.754], [6.317, 1.989, 17.437], [2.039, 1.7, 21.269], [6.964, 4.937, 14.576], [2.038, 8.698, 21.264], [8.61, 3.687, 19.079], [4.437, 10.444, 23.274], [4.435, 6.942, 23.276], [3.53, 5.106, 17.644], [4.72, 6.92, 17.639], [0.626, 10.45, 21.751], [2.421, 1.626, 19.21], [7.289, 5.196, 21.272], [9.686, 6.946, 23.277], [6.142, 6.939, 19.665], [7.244, 6.95, 23.227], [6.154, 10.556, 19.414], [5.879, 3.444, 21.752], [7.5, 1.753, 19.086], [0.629, 3.45, 21.753], [4.024, 6.791, 15.691], [6.182, 10.305, 15.87], [7.29, 1.699, 21.27], [6.079, 8.508, 17.696], [7.247, 3.447, 23.228], [2.237, 5.123, 19.224], [3.288, 8.693, 22.85], [8.538, 8.696, 22.855], [7.382, 5.335, 19.138], [5.875, 6.943, 21.752], [8.542, 5.196, 22.856], [1.994, 6.948, 23.22], [3.293, 1.693, 22.852], [3.404, 7.02, 19.188], [-0.327, 3.287, 17.898], [5.877, 10.445, 21.751], [-0.49, 8.698, 21.465], [0.876, 4.947, 17.656], [0.867, 3.462, 19.67], [1.116, 6.806, 16.085], [6.073, 5.278, 17.62], [8.542, 1.699, 22.856], [2.325, 8.757, 19.151], [-0.488, 1.702, 21.465], [2.039, 5.193, 21.267], [0.624, 6.947, 21.748], [10.074, 1.047, 13.61], [7.194, 7.493, 15.185], [-0.49, 5.198, 21.463], [0.316, 10.685, 15.993], [-0.525, 3.155, 15.795], [8.206, 5.95, 15.218], [3.428, 3.398, 19.411], [3.634, 8.464, 13.337], [3.552, 8.94, 17.341], [4.563, 3.536, 15.758], [6.384, 2.714, 14.907], [8.944, 1.614, 17.68], [2.184, 8.568, 15.374], [8.656, 9.019, 17.111], [3.54, 3.088, 12.831], [0.138, 1.685, 15.161], [2.405, 4.822, 15.652], [7.542, 9.2, 15.729], [2.275, 1.919, 13.09], [0.993, 1.754, 17.804], [3.785, 1.599, 17.61], [1.772, 5.654, 13.704], [0.498, 8.962, 14.004], [8.855, 5.69, 16.808], [5.324, 6.845, 13.799]]}, "notes_on_the_results": {"known_limit": "Where our DFT code holds a lanthanide's 4f shell in the core, it uses pslibrary's PAW files with an added f projector. That projector was set by agreement with VASP, so a repeat in VASP isn't wholly independent. "}, "run_times": ["melt and quench of 2 cells with the learned potential PET-MAD, 64 runs (166 atoms): 2,229 to 7,440 s each on 4 vCPUs (AMD EPYC, Intel Xeon).", "r²SCAN relaxation in our DFT code, 127 runs (166 atoms): 146 to 2,264 s each on 16 vCPUs (AMD EPYC, Intel Xeon).", "HSE06 single point in our DFT code, 4 runs (166 atoms): 524 to 1,050 s each on 16 vCPUs (AMD EPYC, Intel Xeon)."]}